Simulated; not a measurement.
{"formula": "Nb3Mn8Rh", "space_group": "P3m1", "property": "relaxed structure and formation energy", "method": {"name": "r²SCAN", "program": "dft", "known_error": "On magnetic metals in our tests, it missed measured formation enthalpies by 0.08 eV per atom and volumes by 2% on average. Its competing phases and elements may have used any of our builds. Put on one zero, their energies agreed within 0.13 meV per atom in nine of ten, but about one magnetic run in fifty ended in another state."}, "notes": ["A learned potential took the relaxation's first steps, and DFT finished it. No distortion of lower symmetry was looked for, except any that an order of spins or orbitals brings, so the crystal may be unstable against one.", "In our tests the cohesive energies of 22 transition metals missed by 0.4 eV per atom on average, and a compound carries its elements' errors in proportion.", "The states at the Fermi level are averaged over about 0.1 eV.", "A label such as Nb1 counts that element's sites, in the structure's order.", "The formation energy is relative to bcc Nb, antiferromagnetic δ-Mn (lower in r²SCAN than its usual form) and fcc Rh.", "Our list of phases has no other structure of this formula, so none was compared.", "r²SCAN can give a metal moments that are too large, or that the real one lacks, and can choose the wrong order.", "r²SCAN's large moments on Mn made several metals' volumes over 5% too large in our tests."], "caution": "Some of these results are doubtful; see the notes after them.", "structure": {"cell": {"a": 5.004, "c": 7.96}, "sites": [["Nb", "1a", 0, 0, 0], ["Nb", "1a", 0, 0, 0.3577], ["Nb", "1b", "1/3", "2/3", 0.5087], ["Mn", "1c", "2/3", "1/3", 0.4319], ["Mn", "1c", "2/3", "1/3", 0.9326], ["Mn", "3d", 0.4942, 0.5058, 0.1809], ["Mn", "3d", 0.8389, 0.1611, 0.6846], ["Rh", "1b", "1/3", "2/3", 0.8663]], "relaxed_in": "r²SCAN", "before_relaxation": {"source": "a calculated one from the Alexandria database", "space_group": "P3m1", "cell": {"a": 4.762, "c": 7.858}, "sites": [["Nb", "1a", 0, 0, 0], ["Nb", "1a", 0, 0, 0.3776], ["Nb", "1b", "1/3", "2/3", 0.512], ["Mn", "1c", "2/3", "1/3", 0.4449], ["Mn", "1c", "2/3", "1/3", 0.9436], ["Mn", "3d", 0.4945, 0.5055, 0.1902], ["Mn", "3d", 0.8393, 0.1607, 0.6944], ["Rh", "1b", "1/3", "2/3", 0.8741]]}}, "values": {"formation_energy_eV_per_atom": -0.067, "energy_above_hull_meV_per_atom": 80, "cohesive_energy_eV_per_atom": 4.28, "band_gap_eV": 0.0, "states_at_fermi_level_per_eV_per_atom": 0.74, "unenhanced_sommerfeld_coefficient_mJ_per_K2_per_mol_of_atoms": 1.74, "density_g_per_cm3": 7.9, "volume_Å3_per_atom": 14.39, "magnetic_order": "antiferromagnetic", "kind_of_order_is_decided_in_this_method": true, "net_moment_μB_per_formula_unit": 0.0, "dimensions_of_bonding": 3, "is_polar": true, "nearest_neighbours_Å": {"Mn–Mn": 2.42, "Nb–Nb": 2.85, "Nb–Rh": 2.85}, "neighbours": {"Nb1": "1 Nb at 2.85 Å, 12 Mn (3 at 2.87, 6 at 2.89 and 3 at 2.94 Å) and 3 Rh at 3.08 Å", "Nb2": "4 Nb (1 at 2.85 and 3 at 3.13 Å) and 12 Mn (6 at 2.87 and 6 at 2.95 Å)", "Nb3": "1 Rh at 2.85 Å, 12 Mn (6 at 2.87, 3 at 2.95 and 3 at 2.96 Å) and 3 Nb at 3.13 Å", "Mn1": "6 Mn (3 at 2.50 and 3 at 2.51 Å) and 6 Nb at 2.95 Å [icosahedron]", "Mn2": "6 Mn at 2.48 Å, 3 Rh at 2.94 Å and 3 Nb at 2.94 Å [icosahedron]", "Mn3": "6 Mn at 2.42 to 2.59 Å, 1 Rh at 2.87 Å and 5 Nb (2 at 2.87, 2 at 2.89 and 1 at 2.96 Å) [icosahedron]", "Mn4": "6 Mn at 2.42 to 2.59 Å, 4 Nb (3 at 2.87 and 1 at 2.95 Å) and 2 Rh at 2.89 Å [icosahedron]", "Rh": "4 Nb (1 at 2.85 and 3 at 3.08 Å) and 12 Mn (3 at 2.87, 6 at 2.89 and 3 at 2.94 Å)"}, "lowest_mixture_of_other_formulas": [{"formula": "NbMn2", "space_group": "P6_3/mmc", "share_of_atoms": 0.667, "formation_energy_eV_per_atom": -0.055, "structure_is_from": "the Materials Project"}, {"formula": "Mn3Rh", "space_group": "Pm-3m", "share_of_atoms": 0.296, "formation_energy_eV_per_atom": -0.331, "structure_is_from": "the Materials Project"}, {"formula": "Nb3Rh", "space_group": "Pm-3n", "share_of_atoms": 0.037, "formation_energy_eV_per_atom": -0.315, "structure_is_from": "the Materials Project"}], "energy_above_that_mixture_meV_per_atom": 80}, "notes_on_the_results": {"notes": ["The hull is built from a list of measured and predicted phases of these elements, in the same method. Most of those were relaxed by a learned potential and then loosely by DFT, which in a few left the potential's cell as it was. Where a further search of such a phase's structure and magnetic order ended lower and lowers the hull, that result counts.", "A non-collinear magnetic order, of which none was calculated, is likely to be lower.", "In its magnetic order, a distortion strains the crystal by up to 1.3% and shifts atoms by up to 0.09 Å, which is averaged out in the structure that is given."]}, "run_times": {"relaxation_and_ground_state": ["The learned potential PET-OMat, first guess at the structure, which DFT may not use (12 atoms): 9 s on 4 vCPUs (Intel Xeon).", "r²SCAN single point, 4 runs (12 atoms, spin-polarised): from 67 s (240 k-points, light settings) to 4.6 min (75 k-points) on 4 vCPUs (AMD EPYC), summing to 8.7 min.", "r²SCAN relaxation, 7 runs (spin-polarised): from 67 s (12 atoms, 288 k-points, 14 steps) to 2.2 min (24 atoms, 120 k-points, 7 steps) on 16 vCPUs (AMD EPYC), summing to 11 min.", "r²SCAN single point, 19 runs (12 atoms, spin-polarised, light settings): from 27 s to 57 s (both of those: 240 k-points) on 4 vCPUs (AMD EPYC), summing to 11 min.", "r²SCAN single point, 52 runs (spin-polarised): from 15 s (12 atoms, 240 k-points, light settings) to 82 s (24 atoms, 280 k-points) on 16 vCPUs (AMD EPYC), summing to 28 min.", "r²SCAN single point with band energies (24 atoms, 280 k-points, bands at 195 k-points, spin-polarised): 3.0 min on 16 vCPUs (AMD EPYC).", "Together these used 12 vCPU-hours."]}}